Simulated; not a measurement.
{"formula": "NdAl3(BO3)4", "space_group": "C2/c", "property": "elastic stiffness", "method": {"name": "r²SCAN, from the stresses under strains of about 1% with the atoms relaxed, at 0 K", "program": "our DFT code", "known_error": "In our tests of r²SCAN on semiconductors and insulators without moments, the bulk modulus was typically 6% from the measured one (167 crystals), and the shear modulus 4%, mostly too high (57)."}, "notes": ["The constants are the independent ones, in Voigt's notation, with x along a and y in the plane of a and b.", "The first three moduli are a polycrystal's, as Hill's means of Reuss's and Voigt's bounds, and they give the sound speeds and the Debye temperature. The hydrostatic bulk modulus is a single crystal's, in the limit of zero pressure. The minimum conductivity is Cahill's estimate of what vibrations alone would carry in the same solid fully disordered, at high temperature, and isn't the crystal's.", "An elastically stable crystal can still have unstable vibrations.", "With 4f held in the core, any softening from those electrons' order or their response to a strain is left out. In our tests on 19 such crystals of trivalent lanthanides, eight of them elements, the bulk modulus was typically 4% from the measured one.", "The remaining notes are on the crystal's structure and ground state.", "Nd is calculated as trivalent, with its 4f electrons held in the core, so their moment and levels are left out. Its PAW file is pslibrary's, regenerated with an added f projector that was set by agreement with VASP.", "The gap in r²SCAN is usually too narrow, but the 4f levels that are left out, above all Pr's and Tb's, can really lie inside a wide gap, and make the real one narrower still."], "structure": {"cell": {"a": 7.262, "b": 9.364, "c": 11.132, "beta": 103.38}, "sites": [["Nd", "4e", 0, 0.0374, 0.25], ["Al", "4e", 0, 0.5894, 0.25], ["Al", "8f", 0.0556, 0.2505, 0.5286], ["B", "8f", 0.1929, 0.3151, 0.2221], ["B", "8f", 0.2483, 0.4711, 0.9943], ["O", "8f", 0.0613, 0.2435, 0.1369], ["O", "8f", 0.0956, 0.099, 0.9387], ["O", "8f", 0.0951, 0.3978, 0.9256], ["O", "8f", 0.1602, 0.2628, 0.7053], ["O", "8f", 0.187, 0.4581, 0.2423], ["O", "8f", 0.2494, 0.1191, 0.4963]], "relaxed_in": "r²SCAN", "starting_structure": "a calculated one from the Materials Project"}, "values": {"bulk_modulus_GPa": 198, "shear_modulus_GPa": 87.6, "young_modulus_GPa": 229, "poisson_ratio": 0.31, "elastically_stable": true, "elastic_constants_GPa": {"C11": 264, "C12": 181, "C13": 142, "C22": 406, "C23": 132, "C33": 292, "C44": 72.8, "C55": 106, "C66": 109, "C15": 27.3, "C25": 48.6, "C35": 37.3, "C46": 11.3}, "density_g_per_cm3": 4.15, "hydrostatic_bulk_modulus_GPa": 189, "bulk_modulus_bounds_GPa": [189, 208], "shear_modulus_bounds_GPa": [83.7, 91.5], "universal_anisotropy_index": 0.57, "bulk_over_shear_modulus": 2.27, "young_moduli_along_x_y_z_GPa": [156, 270, 207], "linear_compressibilities_along_x_y_z_per_TPa": [2.09, 1.04, 2.17], "longitudinal_sound_speed_km_per_s": 8.71, "transverse_sound_speed_km_per_s": 4.59, "mean_sound_speed_km_per_s": 5.14, "debye_temperature_K": 730, "minimum_lattice_thermal_conductivity_W_per_m_K": 2.3}, "measured": ["Measured on NdAl3(BO3)4 (huntite, R32): density 4.15 g/cm³ (from lattice constants)."], "ground_state": {"method": "r²SCAN", "program": "our DFT code", "energy_above_hull_meV_per_atom": 0, "magnetic_order_without_4f_moments": "none"}, "run_times": {"this_property": ["Our DFT code, r²SCAN relaxation in a fixed cell for the elastic constants, 9 runs (40 atoms, 48 k-points): from 16 s (5 steps) to 31 s (7 steps) on 16 vCPUs (AMD EPYC), summing to 3.4 min."]}}